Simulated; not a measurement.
{"material": "amorphous Hf₀.₆Si₀.₄O₁.₄₅N₀.₃₆ on GaN", "family": "amorphous insulators on GaN and silicon carbide", "design": {"channel": "GaN", "host": "Hf", "guest": "Si", "share": 0.4, "nitrogen": 0.2}, "what": "one cell of amorphous Hf₀.₆Si₀.₄O₁.₄₅N₀.₃₆", "formula": "Hf23N14O55Si15", "method": "Quenched from the melt with the learned potential PET-MAD, which also gave the vibrations, and relaxed with its cell in r²SCAN (our DFT code). The gap with vibrations is from one snapshot, so its difference from the gap at rest is noisy. A gap is at Γ. It passes over one filled level for every 20 anions, and up to as many empty ones that are spread over fewer than ten atoms. The optical permittivity is from r²SCAN in VASP.", "check_against_measurements": {"summary": "Barriers for holes were compared with 18 photoemission values from three groups, mostly of simple oxides on GaN. A change of insulator within one group's values was 0.63 eV off, against 1.03 eV for predicting no change, but among the metal oxides alone it was hardly better than predicting no change. Barriers for electrons failed the same check (1.6 eV off, no better than no change), and oxynitrides, the interface's own dipole and the other properties are unchecked.", "properties": {"barrier for holes": {"bar": "missed, with an error in a change of 0.63 eV, where 0.5 was allowed and predicting no change gives 1.03", "least_change_taken_as_resolved": "0.65 eV"}}, "failed": {"barrier for electrons": "an error in a change of 1.63 eV, against a bar of 0.50 and 1.60 for predicting no change"}}, "known_limit": "Against 12 measured cases on GaN and SiC, ten of this method's conduction edges were within about 0.8 eV, as often high as low. MgO's was about 3 eV too low, and that of an oxide of Al and Ti 1.5 eV too high. So a change in the barrier for electrons between insulators was no better than predicting none.", "caveats": ["By our own rule, a cell is partly crystallised if its cations' strongest Bragg peak is over half a perfect crystal's. Glassy ones have 0.15 to 0.4 of it, and some lie between.", "The hybrid's gaps of these glasses can miss those of real films by about 2 eV either way. Silica's is 9.9 eV against a measured 8.9 (Afanas'ev and Stesmans, 2000), and MgO's barriers on GaN are 2.3 eV for holes and 0.1 for electrons, against a measured 1.2 and 2.8 (Supardan and colleagues, 2019)."], "quench_ps": 14.4, "partly_crystallised": false, "density_g_cm3": 6.715, "optical_permittivity_zz": 3.842, "gap_ev": {"r2scan": 3.922, "hse06": 4.73, "dielectric_dependent_pbe0": 5.578, "dielectric_dependent_pbe0_with_vibrations": 5.912}, "cations": {"Hf": {"anions_around": 6.478, "median_bond_angstrom": 2.127}, "Si": {"anions_around": 4.0, "median_bond_angstrom": 1.656}}, "largest_force_left_ev_angstrom": 0.057, "structure_from_learned_potential": {"lattice_angstrom": [[11.206, 0.0, 0.0], [0.0, 11.206, 0.0], [0.0, 0.0, 11.206]], "sites_fractional": [["Si", 0.4937, 0.9587, 0.956], ["Hf", 0.6909, 0.6254, 0.3553], ["Si", 0.7785, 0.795, 0.5947], ["O", 0.9373, 0.2591, 0.5733], ["Hf", 0.7848, 0.8261, 0.1391], ["O", 0.5549, 0.5374, 0.6384], ["Hf", 0.2831, 0.1962, 0.2632], ["Si", 0.8259, 0.2843, 0.6581], ["O", 0.3496, 0.4764, 0.2641], ["N", 0.0363, 0.4931, 0.7501], ["O", 0.9339, 0.1986, 0.0854], ["Si", 0.3087, 0.4905, 0.9192], ["O", 0.4188, 0.7331, 0.1186], ["O", 0.1103, 0.8321, 0.3979], ["O", 0.7377, 0.0513, 0.1079], ["O", 0.7474, 0.1083, 0.8831], ["O", 0.4326, 0.7514, 0.5986], ["N", 0.8983, 0.6997, 0.1875], ["Hf", 0.4649, 0.9276, 0.6568], ["Si", 0.9941, 0.3773, 0.8305], ["Hf", 0.0068, 0.685, 0.7732], ["Hf", 0.5782, 0.1415, 0.1842], ["O", 0.7344, 0.4553, 0.3567], ["O", 0.4419, 0.4419, 0.9737], ["Si", 0.6909, 0.9344, 0.4008], ["N", 0.5313, 0.6666, 0.9059], ["O", 0.1218, 0.5965, 0.1642], ["Hf", 0.1428, 0.0071, 0.4378], ["Hf", 0.3257, 0.9077, 0.1451], ["O", 0.1056, 0.9574, 0.6001], ["O", 0.1903, 0.2869, 0.6569], ["Si", 0.8032, 0.3743, 0.2628], ["N", 0.7033, 0.0779, 0.3401], ["N", 0.2806, 0.6345, 0.9613], ["O", 0.2359, 0.3984, 0.0061], ["O", 0.2371, 0.0191, 0.2612], ["Hf", 0.3938, 0.2603, 0.005], ["O", 0.8398, 0.6433, 0.86], ["Hf", 0.42, 0.6353, 0.276], ["Si", 0.4371, 0.9618, 0.3941], ["O", 0.4913, 0.1128, 0.6257], ["O", 0.2955, 0.8867, 0.7031], ["O", 0.0932, 0.8406, 0.8105], ["N", 0.6297, 0.893, 0.9771], ["Si", 0.6042, 0.4023, 0.6274], ["Hf", 0.0514, 0.2817, 0.4366], ["O", 0.5606, 0.3259, 0.5088], ["O", 0.0002, 0.0905, 0.3702], ["N", 0.455, 0.0402, 0.0798], ["O", 0.8463, 0.891, 0.968], ["Hf", 0.5881, 0.1655, 0.7884], ["O", 0.442, 0.2625, 0.186], ["O", 0.2388, 0.1805, 0.0807], ["O", 0.1358, 0.6703, 0.6321], ["O", 0.9208, 0.9355, 0.2118], ["O", 0.5825, 0.575, 0.1981], ["O", 0.7558, 0.6833, 0.5066], ["N", 0.1377, 0.3191, 0.2469], ["O", 0.562, 0.3348, 0.7477], ["O", 0.2613, 0.6703, 0.3615], ["Hf", 0.1818, 0.4736, 0.6384], ["O", 0.3289, 0.5679, 0.5552], ["O", 0.8925, 0.2813, 0.3303], ["Hf", 0.2482, 0.7479, 0.5277], ["Si", 0.2043, 0.2122, 0.7789], ["Hf", 0.7988, 0.2767, 0.9784], ["N", 0.1692, 0.816, 0.106], ["O", 0.7342, 0.445, 0.9863], ["O", 0.3779, 0.8623, 0.9531], ["O", 0.3247, 0.9428, 0.4849], ["O", 0.7243, 0.6751, 0.0441], ["O", 0.0395, 0.6532, 0.9626], ["Hf", 0.6023, 0.156, 0.4973], ["Si", 0.4069, 0.7188, 0.9718], ["Hf", 0.0971, 0.2945, 0.071], ["Si", 0.7443, 0.9933, 0.9708], ["O", 0.0984, 0.2722, 0.8661], ["N", 0.5268, 0.6293, 0.4202], ["O", 0.4233, 0.8624, 0.2911], ["O", 0.6675, 0.8187, 0.6941], ["N", 0.8647, 0.2991, 0.8051], ["N", 0.5609, 0.9465, 0.4794], ["O", 0.8794, 0.4535, 0.1733], ["O", 0.9681, 0.4075, 0.9757], ["O", 0.8962, 0.7759, 0.6703], ["Hf", 0.591, 0.5369, 0.0269], ["Hf", 0.6935, 0.7503, 0.8658], ["Hf", 0.042, 0.8017, 0.2361], ["Si", 0.1622, 0.9383, 0.7331], ["N", 0.502, 0.0077, 0.8171], ["O", 0.2096, 0.1804, 0.4317], ["O", 0.3354, 0.2219, 0.8432], ["O", 0.691, 0.8258, 0.2986], ["N", 0.1124, 0.4481, 0.4637], ["O", 0.7201, 0.1747, 0.6409], ["Hf", 0.8703, 0.1132, 0.2468], ["Hf", 0.1816, 0.4958, 0.3035], ["O", 0.5782, 0.227, 0.9775], ["O", 0.7497, 0.403, 0.6203], ["Hf", 0.8859, 0.5767, 0.0392], ["O", 0.4553, 0.1021, 0.3425], ["Si", 0.4668, 0.6156, 0.5569], ["Si", 0.1581, 0.6773, 0.0446], ["O", 0.792, 0.909, 0.5019], ["O", 0.7207, 0.2756, 0.1834], ["O", 0.1712, 0.0722, 0.7864], ["O", 0.2988, 0.4743, 0.7805]]}, "structure_after_r2scan": {"lattice_angstrom": [[10.837, -0.072, 0.038], [-0.072, 11.312, -0.051], [0.038, -0.051, 11.302]], "sites_fractional": [["Si", 0.4921, 0.9585, 0.9532], ["Hf", 0.7082, 0.6324, 0.3511], ["Si", 0.7683, 0.8025, 0.5978], ["O", 0.9435, 0.2526, 0.5803], ["Hf", 0.7825, 0.83, 0.137], ["O", 0.5616, 0.5391, 0.6262], ["Hf", 0.2781, 0.186, 0.2598], ["Si", 0.8264, 0.2816, 0.6616], ["O", 0.3535, 0.4872, 0.2532], ["N", 0.0425, 0.4902, 0.7521], ["O", 0.9303, 0.2002, 0.0829], ["Si", 0.3166, 0.4929, 0.915], ["O", 0.4308, 0.7347, 0.1103], ["O", 0.0974, 0.8315, 0.4145], ["O", 0.7372, 0.0448, 0.1092], ["O", 0.7428, 0.1087, 0.885], ["O", 0.4309, 0.75, 0.5946], ["N", 0.8877, 0.695, 0.2067], ["Hf", 0.4673, 0.9236, 0.6572], ["Si", 0.9965, 0.375, 0.831], ["Hf", 0.0037, 0.6791, 0.7771], ["Hf", 0.5774, 0.1352, 0.1911], ["O", 0.7407, 0.4617, 0.3516], ["O", 0.4514, 0.4485, 0.9743], ["Si", 0.694, 0.9382, 0.403], ["N", 0.538, 0.6727, 0.8961], ["O", 0.1108, 0.5699, 0.1481], ["Hf", 0.1348, 0.0063, 0.4485], ["Hf", 0.3243, 0.9037, 0.144], ["O", 0.0875, 0.9776, 0.6107], ["O", 0.2046, 0.2853, 0.6613], ["Si", 0.8059, 0.371, 0.2636], ["N", 0.7045, 0.0777, 0.3413], ["N", 0.2828, 0.6328, 0.9607], ["O", 0.2411, 0.3981, 0.9996], ["O", 0.2266, 0.0106, 0.2551], ["Hf", 0.3942, 0.2728, 0.0119], ["O", 0.8395, 0.6244, 0.8603], ["Hf", 0.4232, 0.6463, 0.2728], ["Si", 0.4332, 0.9574, 0.3931], ["O", 0.4812, 0.1101, 0.625], ["O", 0.2849, 0.8793, 0.6905], ["O", 0.0839, 0.842, 0.8078], ["N", 0.6312, 0.8916, 0.9697], ["Si", 0.6059, 0.4032, 0.6206], ["Hf", 0.0529, 0.2787, 0.438], ["O", 0.56, 0.3239, 0.5044], ["O", 0.9954, 0.0871, 0.371], ["N", 0.4579, 0.0357, 0.081], ["O", 0.854, 0.8942, 0.9669], ["Hf", 0.5708, 0.1715, 0.7889], ["O", 0.4418, 0.2592, 0.1887], ["O", 0.2337, 0.1865, 0.0792], ["O", 0.1254, 0.6675, 0.6302], ["O", 0.9266, 0.9329, 0.209], ["O", 0.5956, 0.5929, 0.1986], ["O", 0.7656, 0.6913, 0.5074], ["N", 0.1384, 0.3153, 0.2515], ["O", 0.5586, 0.339, 0.739], ["O", 0.2494, 0.6698, 0.3556], ["Hf", 0.1887, 0.4675, 0.6382], ["O", 0.329, 0.5682, 0.5465], ["O", 0.8887, 0.2768, 0.3355], ["Hf", 0.2435, 0.7434, 0.5279], ["Si", 0.2145, 0.2108, 0.7822], ["Hf", 0.7875, 0.2768, 0.9787], ["N", 0.1694, 0.7982, 0.1198], ["O", 0.7343, 0.4488, 0.0025], ["O", 0.3706, 0.8624, 0.9517], ["O", 0.3158, 0.9379, 0.4803], ["O", 0.7366, 0.6846, 0.036], ["O", 0.037, 0.6584, 0.9615], ["Hf", 0.5988, 0.1556, 0.5017], ["Si", 0.4108, 0.7224, 0.9647], ["Hf", 0.0914, 0.3039, 0.0761], ["Si", 0.7472, 0.994, 0.9684], ["O", 0.1017, 0.2698, 0.8649], ["N", 0.5327, 0.6384, 0.4137], ["O", 0.4207, 0.8579, 0.2899], ["O", 0.6458, 0.8281, 0.6867], ["N", 0.8596, 0.3006, 0.808], ["N", 0.5585, 0.9475, 0.4793], ["O", 0.8973, 0.4397, 0.1752], ["O", 0.9719, 0.4111, 0.9727], ["O", 0.8628, 0.779, 0.7042], ["Hf", 0.5958, 0.5552, 0.0279], ["Hf", 0.7107, 0.7546, 0.8548], ["Hf", 0.0383, 0.7987, 0.2501], ["Si", 0.1558, 0.9413, 0.7335], ["N", 0.4954, 0.0079, 0.816], ["O", 0.2113, 0.1744, 0.4316], ["O", 0.3527, 0.2239, 0.8453], ["O", 0.6937, 0.8331, 0.2998], ["N", 0.1174, 0.4426, 0.4646], ["O", 0.7153, 0.1743, 0.6442], ["Hf", 0.8731, 0.1126, 0.2436], ["Hf", 0.1816, 0.4945, 0.3023], ["O", 0.582, 0.2374, 0.9737], ["O", 0.7563, 0.3998, 0.6154], ["Hf", 0.892, 0.5705, 0.0482], ["O", 0.4497, 0.0947, 0.3391], ["Si", 0.4718, 0.6185, 0.5482], ["Si", 0.1576, 0.6676, 0.0474], ["O", 0.7946, 0.9145, 0.508], ["O", 0.7184, 0.2731, 0.1863], ["O", 0.1864, 0.07, 0.7928], ["O", 0.3123, 0.4792, 0.7769]]}, "run_times": ["r²SCAN and HSE06 on the channel's crystal in our DFT code (4 atoms): 11 s on 16 vCPUs (Intel Xeon).", "melt, quench and vibrations of the glass with PET-MAD, 6 runs (107 atoms): 1,753 to 2,466 s each on 4 vCPUs (AMD EPYC).", "r²SCAN relaxation of the glass in our DFT code, 6 runs (107 atoms): 233 to 1,098 s each on 16 vCPUs (Intel Xeon).", "levels of the glass in our DFT code, once with HSE06 and twice with dielectric-dependent PBE0, 6 runs (107 atoms): 593 to 858 s each on 16 vCPUs (Intel Xeon).", "melt and quench of the insulator on the channel with PET-MAD, 10 runs (289 atoms): 1,065 to 2,572 s each on 16 vCPUs (AMD EPYC).", "r²SCAN relaxation of the stack in our DFT code, 10 runs (379 atoms): 471 to 1,973 s each on 16 vCPUs (AMD EPYC, Intel Xeon)."]}